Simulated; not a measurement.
{"formula": "Cu4Au", "space_group": "Immm", "property": "electric field gradients and quadrupole couplings", "method": {"name": "r²SCAN", "program": "dft", "known_error": "These runs use's own PAW data, which differ from the ground state's."}, "notes": ["The gradients are for atoms at rest. Vzz is the tensor's principal value of largest size. A coupling is the size of eQVzz/h, for the isotope's tabulated quadrupole moment Q (Stone, IAEA, INDC(NDS)-0833, 2021). A site's number counts its element's sites in the structure's order.", "Spin–orbit coupling is left out, which can move the gradients at and beside Au. In our tests it moved some heavy elements' by next to nothing, and Bi's in Bi₂Se₃ by over half.", "The remaining notes are on the crystal's structure and ground state.", "Another structure of this formula, one from Alexandria in space group I4/m, lies 15 meV per atom below the crystal."], "caution": "Some of these results are doubtful; see the notes after them.", "structure": {"cell": {"a": 2.684, "b": 3.514, "c": 13.515}, "sites": [["Cu", "4i", 0, 0, 0.2032], ["Cu", "4i", 0, 0, 0.3879], ["Au", "2a", 0, 0, 0]], "relaxed_in": "r²SCAN", "starting_structure": "a calculated one from the Alexandria database"}, "values": {"sites": {"Cu1": {"Vzz_1e21_V_per_m2": null}, "Cu2": {"Vzz_1e21_V_per_m2": null}, "Au": {"Vzz_1e21_V_per_m2": -12.0, "asymmetry": 0.99, "isotope": "197Au", "quadrupole_coupling_size_MHz": 159, "highest_NQR_line_MHz": 91.7}}}, "ground_state": {"method": "r²SCAN", "program": "dft", "energy_above_hull_meV_per_atom": 26, "magnetic_order": "none"}, "notes_on_the_results": {"notes": ["In 10²¹ V/m², Vzz comes out as +0.61 (asymmetry 0.60) at Cu1 and +0.43 (asymmetry 0.79) at Cu2. That isn't given as a value, since it changes much with the k-points.", "By Löwdin's projections in the DFT code, Au's d orbitals hold 9.74 electrons, and dxy + dx²−y² − (dxz + dyz)/2 − dz² is +0.03, with z along the axis of Vzz. These counts move charge from anions to cations, so they compare only between sites with like neighbours, and to about 0.03 electron. A positive imbalance makes Vzz more positive, but uneven p orbitals, which aren't counted, often outweigh it.", "The gradient at Au is less sure than the known error says. Those of linear gold(I) were 11 to 38% too small, and those of square-planar gold(III) up to 1.9 mm/s off, most of all where the measured one is near zero.", "Where the asymmetry is near 1, Vzz's sign and axis say little."]}, "run_times": {"this_property": ["r²SCAN single point with electric field gradients (5 atoms, 6,480 k-points): 2.2 min on 4 vCPUs (Intel Xeon).", "r²SCAN single point with electric field gradients on a coarser k-mesh as a check (5 atoms, 3,125 k-points): 17 s on 4 vCPUs (Intel Xeon).", "r²SCAN single point (5 atoms, 1,620 k-points): 22 s on 4 vCPUs (AMD EPYC).", "Together these used 12 vCPU-minutes."]}}